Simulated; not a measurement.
{"formula": "Sc2Si2O7", "space_group": "Fd-3m", "property": "Seebeck coefficient against doping and temperature", "of": {"carriers": "holes"}, "method": {"name": "Boltzmann equation at a constant relaxation time, on HSE06's bands with spin–orbit coupling, as our own script fitted them to its levels and r²SCAN's", "program": "The DFT code and BoltzTraP2 26.3.1"}, "notes": ["BoltzTraP2 interpolated the bands from 82 k-points that symmetry leaves distinct, and misses further points near the edges by about 2 meV.", "Each mass is that of one parabolic band with as many holes and the same conductivity or Seebeck coefficient.", "While one sign of carrier conducts, the coefficient depends on how the relaxation time changes with energy, and not on its length. The second set of values has scattering in proportion to the density of states, which in doped crystals missed measurements by more, nearly always falling short, and sometimes had the wrong sign.", "Doping only moves the Fermi level in the static crystal's bands, which is crude at 10²¹ per cm³. Phonon drag and polarons are left out, and whether the crystal can be so doped or so heated isn't calculated.", "The remaining notes are on the crystal's structure and ground state.", "The measured crystal that matches it was made under high pressure, and may be only metastable at normal pressure.", "A real form can lie above another if it is made at high pressure or temperature. DFT can also misrank two forms, as r²SCAN puts rutile above anatase, and hcp Co above bcc.", "The gap in r²SCAN is typically 20 to 30% too narrow, by our tests."], "caution": "Some of these results are doubtful; see the notes after them.", "values": {"net_doping_per_cm3": [1e+18, 1e+19, 1e+20, 1e+21], "seebeck_coefficient_microvolt_per_K": {"300 K": [760, 562, 364, 173], "600 K": [822, 624, 426, 228], "900 K": [848, 649, 451, 251]}, "seebeck_coefficient_with_scattering_by_density_of_states_microvolt_per_K": {"300 K": [734, 536, 341, 166], "600 K": [823, 624, 426, 233], "900 K": [862, 663, 465, 268]}, "conductivity_over_relaxation_time_1e18_per_ohm_m_s": {"300 K": [0.014, 0.14, 1.4, 13], "600 K": [0.012, 0.12, 1.2, 12], "900 K": [0.011, 0.11, 1.1, 11]}, "fermi_level_below_the_valence_band_top_eV": {"300 K": [-0.17, -0.11, -0.05, 0.02], "600 K": [-0.39, -0.27, -0.15, -0.02], "900 K": [-0.62, -0.44, -0.26, -0.07]}, "conductivity_mass_in_electron_masses": {"300 K": [2.0, 2.0, 2.0, 2.2], "600 K": [2.3, 2.3, 2.3, 2.4], "900 K": [2.5, 2.5, 2.5, 2.6]}, "seebeck_mass_in_electron_masses": {"300 K": [7.9, 7.9, 7.8, 7.5], "600 K": [6.4, 6.4, 6.3, 6.1], "900 K": [5.2, 5.2, 5.2, 4.9]}, "highest_power_factor_over_relaxation_time_1e10_W_per_m_K2_s": {"300 K": 38, "600 K": 61, "900 K": 70}, "doping_at_that_power_factor_per_cm3": {"300 K": 1e+21, "600 K": 1e+21, "900 K": 1e+21}, "seebeck_coefficient_at_that_power_factor_microvolt_per_K": {"300 K": 173, "600 K": 228, "900 K": 251}, "gap_of_these_bands_eV": 5.68}, "structure": {"origin_choice": 2, "cell": {"a": 9.286}, "sites": [["Sc", "16c", 0, 0, 0], ["Si", "16d", 0.5, 0.5, 0.5], ["O", "8a", 0.125, 0.125, 0.125], ["O", "48f", 0.4261, 0.125, 0.125]], "relaxed_in": "r²SCAN", "starting_structure": "a measured one from the Crystallography Open Database"}, "ground_state": {"method": "r²SCAN", "program": "dft", "energy_above_hull_meV_per_atom": 68, "magnetic_order": "none"}, "notes_on_the_results": {"notes": ["The bands are r²SCAN's, corrected by a fit to HSE06's own levels at 33 k-points. Near the edges the fit misses a point that is left out of it by about 6 meV, on average.", "The bands have a gap of 5.68 eV, against a gap of 4.32 eV in r²SCAN with spin–orbit coupling.", "Within 0.3 eV of their top, the valence bands have maxima at a point near k = (0.69, 0.67, 0) (12 valleys) and at X (3 valleys, 0.06 eV lower). Here k is in the reciprocal axes of the conventional cell. Valleys with a barrier of under 15 meV between them count as one.", "The highest power factor is sought among the dopings of 10¹⁷ to 10²¹ per cm³ that give the coefficient the carriers' own sign, and leave the Fermi level within 0.5 eV of the gap. At 300, 600 and 900 K it is still rising at one of those limits.", "The remaining notes are on the crystal's structure and ground state.", "The crystal lies 68 meV per atom above another structure of this formula, a measured one (COD 1528085) in space group C2/m."], "on_the_method": {"known_error": "In our only tests with gaps over 1 eV in r²SCAN, on three oxides and TiCoSb, whose gaps reach 2.2 eV, it fell short of all 14 measured coefficients, typically by a third."}}, "run_times": {"this_property": ["r²SCAN+SOC single point with band energies, 6 runs (22 atoms, 4×4×4 k-mesh): from 6 s (bands at 8 k-points) to 30 s (bands at 84 k-points) on 16 vCPUs (AMD EPYC), summing to 75 s.", "Gaussian-process model of a hybrid's correction to the bands, 3 runs: 1 to 2 s each on 4 vCPUs (AMD EPYC), summing to 5 s.", "HSE06+SOC single point with band energies, 2 runs (22 atoms, 16 k-points, light settings): 2.0 min (bands at 12 k-points) and 2.8 min (bands at 18 k-points) on 16 vCPUs (AMD EPYC).", "BoltzTraP2, band interpolation and Boltzmann transport (22 atoms, 16 bands, 82 irreducible k-points): 7 s on 4 vCPUs (AMD EPYC).", "BoltzTraP2, band interpolation and search for valleys (22 atoms, 16 bands, 82 irreducible k-points): 3 s on 4 vCPUs (AMD EPYC).", "Together these used 99 vCPU-minutes."]}}